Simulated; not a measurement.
{"formula": "RuSi4P4", "space_group": "P1", "property": "point defect", "of": {"defect": "Si vacancy", "site": ["Si", "1a", 0.845, 0.974, 0.6902]}, "method": {"name": "HSE06 supercell at one k-point, with the atoms held where r²SCAN left them after a search in PBEsol, and corrected for its size", "program": "VASP 6.6.1, with our DFT code for the band gap and the permittivities, and pydefect 0.10.1 for the correction", "known_error": "This sort of defect wasn't checked systematically, but donors' levels deeper than 0.1 eV were 0.3 eV from measured ones on average, and anion vacancies' 0.5 eV."}, "notes": ["The remaining notes are on the crystal's structure and ground state.", "The gap in r²SCAN is typically 20 to 30% too narrow, by our tests."], "caution": "Some of these results are doubtful; see the notes after them.", "values": {"host_band_gap_eV": 2.24, "stable_charges": [1, 0, -1, -2, -3], "further_charges_may_be_stable": true, "transition_levels": [{"charges": "+1/0", "above_valence_band_eV": 0.5, "below_conduction_band_eV": 1.73}, {"charges": "0/-1", "above_valence_band_eV": 1.08, "below_conduction_band_eV": 1.16}, {"charges": "-1/-2", "above_valence_band_eV": 1.52, "below_conduction_band_eV": 0.72}, {"charges": "-2/-3", "above_valence_band_eV": 2.0, "below_conduction_band_eV": 0.24}]}, "structure": {"cell": {"a": 4.952, "b": 5.652, "c": 6.181, "alpha": 85.5, "beta": 68.24, "gamma": 70.65}, "sites": [["Ru", "1a", 0, 0, 0], ["Si", "1a", 0.2375, 0.3455, 0.4333], ["Si", "1a", 0.3599, 0.5967, 0.8812], ["Si", "1a", 0.6713, 0.777, 0.2267], ["Si", "1a", 0.845, 0.974, 0.6902], ["P", "1a", 0.1609, 0.0181, 0.3199], ["P", "1a", 0.3425, 0.2297, 0.7592], ["P", "1a", 0.6209, 0.4132, 0.1237], ["P", "1a", 0.7677, 0.6447, 0.5643]], "relaxed_in": "r²SCAN", "starting_structure": "a calculated one from the Materials Project"}, "ground_state": {"method": "r²SCAN", "program": "our DFT code", "energy_above_hull_meV_per_atom": 0, "magnetic_order": "none"}, "notes_on_the_results": {"notes": ["Charges from +2 to −4 were calculated, in a supercell of 54 atoms whose images lie 9.6 Å apart. There, at one mean-value k-point, away from Γ, VASP relaxed 23 defect structures with PBEsol, and then, with r²SCAN, the best at each charge that the defect held. A relaxation stops, often at its first step in the second functional, once it is predicted to gain under 4 meV more in the first or 8 meV in the second, and that gain is counted. One that runs out of steps may have up to 50 meV left. The size correction (after Kumagai and Oba) uses a static permittivity of 15.4 to 17.8 by axis. Of three sites it is on the one that is lowest at a charge of 0, by 0.25 and 0.31 eV in PBEsol. Its other charges were started only there, and on another site its levels may differ. Of the four sites that Si has, only three were calculated.", "VASP then ran HSE06 on seven of the defect's structures and on the perfect cell, with the atoms held. Those are the states that were stable in r²SCAN or might become so, and the hybrid hasn't tested any other charge. The valence-band top is the perfect cell's highest level, moved by r²SCAN's step from its k-point to the true top, and the gap of 2.2 eV is HSE06's by our DFT code.", "A charge of +2 isn't counted, since its last carriers may belong to the host, and stay near the defect only in so small a cell. But it may be a real state of the defect.", "As the Fermi level rises through the gap, the defect's charge seems to go from +2 to +1, then 0, then −1, then −2, then −3. (+2/+1) isn't settled, and came out 0.18 eV above the valence-band top and 2.06 eV below the conduction-band bottom. (+1/0) lies 0.50 eV above the valence-band top and 1.73 eV below the conduction-band bottom. (0/−1) lies 1.08 eV above the valence-band top and 1.16 eV below the conduction-band bottom. (−1/−2) lies 1.52 eV above the valence-band top and 0.72 eV below the conduction-band bottom. (−2/−3) lies 2.00 eV above the valence-band top and 0.24 eV below the conduction-band bottom.", "Counting from the valence-band top, the study from r²SCAN's energies, in the same gap, has (+1/0) at 0.69 eV; (0/−1) at 1.16 eV; (−1/−2) at 1.66 eV; (−2/−3) at 2.06 eV. Not all of that study's levels are settled.", "At a charge of 0, its 3 nearest P (at first 2.27 to 2.32 Å away) move by up to 0.5 Å inwards, and its nearest Ru (at first 2.34 Å away) moves about 0.1 Å outwards, and two P have formed a bond of 2.56 Å. At a charge of −1, with one unpaired electron and 57% of the atoms' spin on two P, its 3 nearest P (at first 2.27 to 2.32 Å away) move by up to 0.3 Å inwards, and its nearest Ru (at first 2.34 Å away) moves about 0.1 Å outwards. At a charge of +1, with one unpaired electron and 68% of the atoms' spin on one P and one Ru, its 3 nearest P (at first 2.27 to 2.32 Å away) move by up to 0.1 Å outwards and 0.3 Å inwards, and its nearest Ru (at first 2.34 Å away) moves about 0.1 Å outwards. At a charge of −2, its 3 nearest P (at first 2.27 to 2.32 Å away) move about 0.15 Å inwards, and its nearest Ru (at first 2.34 Å away) moves about 0.1 Å outwards. At a charge of +2, its 3 nearest P (at first 2.27 to 2.32 Å away) move by up to 0.2 Å outwards and 0.3 Å inwards, and its nearest Ru (at first 2.34 Å away) moves about 0.1 Å outwards.", "This method has missed carriers that trap themselves on low-spin Co in its oxides, so it may miss one on Ru here, and a level near a band edge may in truth be deeper. That near the valence-band top, and at so high a charge, (+2/+1) may not lie in the gap at all, given the error of the correction for the cell's size. That near the conduction-band bottom, and at so high a charge, (−2/−3) may not lie in the gap at all, given the error of the correction for the cell's size.", "The study in r²SCAN has these doubts, which the hybrid hasn't tested. Two or more of the vacancy's holes can bond the anions around it in many ways, and the search began from few of those. In our tests on cations' vacancies a wider one lowered some states by over 1 eV, and changed the stable charges of 25 of 38, mostly by adding a positive one low in the gap. So at the charges that hold that many holes the energy may be too high, and a stable charge or a level may be missing or wrong. A separate search, for the crystal's doping limits, found this defect lower, with a formation energy at the valence-band top of 5.70 eV at a charge of −2, 7.65 eV at −3 and 9.76 eV at −4, though perhaps on another site. So a stable charge or a level may be missing or wrong here."]}, "run_times": {"this_property": ["Our DFT code, r²SCAN single point (9 atoms, 75 k-points): 9 s on 4 vCPUs (AMD EPYC).", "Our DFT code, HSE06 single point with band energies (9 atoms, 75 k-points, bands at 9 k-points): 2.1 min on 16 vCPUs (AMD EPYC).", "Our DFT code, r²SCAN single point with band energies (9 atoms, 150 k-points, bands at 4 k-points): 15 s on 4 vCPUs (AMD EPYC).", "Our DFT code, r²SCAN DFPT Γ-point phonons, permittivity and Born charges with their ground state (9 atoms, 120 k-points, further k-points of its own for the field's response): 59 s on 16 vCPUs (AMD EPYC).", "pydefect, finite-size charge corrections, 31 runs: 2 to 4 s each on 4 vCPUs (Intel Xeon), summing to 76 s.", "Its runs, timed or not, include those on the perfect crystal, and the semilocal search for the defect's structures."]}}